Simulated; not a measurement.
{"formula": "CF4", "space_group": "C2/c", "property": "refractive index and optical absorption", "method": {"name": "r²SCAN+rVV10 by independent particles, moved to HSE06's gap, without excitons, local fields, phonons or spin–orbit coupling", "program": "dft", "known_error": "In our tests on three crystals of molecules or rare-gas atoms the refractive index was 6 to 9% too high, partly because their relaxed cells are denser than the measured ones."}, "notes": ["The onsets rest on HSE06's gap, which is too narrow in such crystals, and leave out excitons, which lower a real edge and so take back much of that error, or reverse it. In our two tests, that gap lay 0.3 and 0.4 eV above the measured edge of absorption.", "The remaining notes are on the crystal's structure and ground state.", "In a crystal of molecules, the gap in r²SCAN+rVV10 was typically 35 to 45% narrower than by G₀W₀ in our tests."], "structure": {"cell": {"a": 8.211, "b": 4.12, "c": 8.208, "beta": 121.02}, "sites": [["C", "4e", 0, 0.06, 0.25], ["F", "8f", 0.0376, 0.2458, 0.3971], ["F", "8f", 0.149, 0.1254, 0.7948]], "relaxed_in": "r²SCAN+rVV10", "starting_structure": "a calculated one from the Materials Project"}, "values": {"refractive_index_at_long_wavelengths": 1.34, "electronic_permittivity": 1.79, "refractive_index_at_589_nm": 1.34, "birefringence_at_long_wavelengths": 0.001, "birefringence_at_589_nm": 0.001, "abbe_number": 170, "onset_of_direct_absorption_at_1_per_μm_eV": 12.96, "onset_above_band_gap_eV": 0.81, "onset_of_direct_absorption_at_10_per_μm_eV": 13.29, "direct_absorption_at_589_nm_per_μm": 0, "efficiency_of_an_ideal_solar_cell_0.5_μm_thick_by_direct_absorption_percent": 0.0}, "ground_state": {"method": "r²SCAN+rVV10", "program": "dft", "energy_above_hull_meV_per_atom": 0, "magnetic_order": "none"}, "notes_on_the_results": {"notes": ["Every transition is moved up by 1.65 eV, which makes the least direct gap 12.22 eV, as in HSE06. The band gap in HSE06 is 12.15 eV, and without phonons nothing is absorbed between the two.", "The transition across r²SCAN+rVV10's least direct gap, at Γ, is forbidden or nearly so: its Kane energy 2|p|²/m is under 0.01 eV. The first transition at that point whose mean Kane energy is 1 eV or more lies 0.85 eV higher.", "Direct absorption that is under 1 per μm, but can still matter in a thick piece, begins at the least direct gap of 12.22 eV.", "Some polarisation reaches 1 per μm at 12.89 eV, and at 13.02 eV all of them do, a spread of 0.13 eV. The first polarisation lies at 11° from a and the last at 20° from c, 90° apart.", "Up to 19 eV, the mean ε₂, smoothed by 0.1 eV, has peaks of 2.4 at 16.7 eV and 2.5 at 17.7 eV."]}, "run_times": {"this_property": ["HSE06 single point with band energies (10 atoms, 60 k-points, bands at 5 k-points): 5 s on 16 vCPUs (AMD EPYC).", "r²SCAN+rVV10 single point with independent-particle optics (10 atoms, 144 k-points, 72-point k-mesh for the optics, 71 bands, k·p interpolation between the k-points): 65 s on 4 vCPUs (Intel Xeon).", "r²SCAN+rVV10 single point with independent-particle optics (10 atoms, 144 k-points, 1 k-point for the optics, 28 empty bands): 28 s on 4 vCPUs (Intel Xeon).", "Together these used 7.5 vCPU-minutes."]}}